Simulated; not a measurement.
{"series": "direct exchange between the top two layers, as the cover changes (dopant: Ge; crystal: Si; face: (001)-2×1; strain: strained by −1.5% in its plane)", "what_changes": "the cover", "about": "These values are gathered from the members' own records, and the series may have further members that aren't given here. A pair of members is compared in the methods that have both. The methods disagree on it if two put it in opposite orders, each by more than any stated margin, and it's otherwise too close to tell if one is within that margin. Signs are counted likewise. A percentage is null where the mean size is within the margin. Agreement between methods doesn't show that they're right.", "quantities": [{"quantity": "the barrier from the lowest earlier minimum on the surface to the saddle, in eV", "methods_and_checks": [{"for": ["Cl", "none"], "about": "Plane-wave PAW DFT on slabs in the DFT code, with no zero-point terms. A learned potential proposed the structures, r²SCAN+rVV10 converged them, and any other method is a single point on those. This sort of step hasn't been checked against measurements. Where 17 of our saddles' energies from the gas were set against experiments, mostly for small molecules on silicon and metals, r²SCAN+rVV10 was off by 0.38 eV on average (70% of their mean size), and too low in 16. On the same structures the error was 0.30 eV (55%) in rev-vdW-DF2, 0.28 eV (51%) in RPBE. RPBE has no dispersion term, so can put a state that dispersion binds, as it does a large adsorbed molecule, far too high. The methods' agreement is therefore also counted without it."}, {"for": ["H"], "about": "Plane-wave PAW DFT on slabs in the DFT code, with no zero-point terms. A learned potential proposed the structures, r²SCAN+rVV10 converged them, and any other method is a single point on those. This sort of step hasn't been checked against measurements. Where 17 of our saddles' energies from the gas were set against experiments, mostly for small molecules on silicon and metals, r²SCAN+rVV10 was off by 0.38 eV on average (70% of their mean size), and too low in 16. On the same structures the error was 0.30 eV (55%) in rev-vdW-DF2, 0.28 eV (51%) in RPBE. RPBE has no dispersion term, so can put a state that dispersion binds, as it does a large adsorbed molecule, far too high. The methods' agreement is therefore also counted without it. A value “on a cluster” is a hybrid's on the slab, corrected to the named method on a cluster that is cut from it, and so isn't independent of that hybrid's."}], "members": [{"member": "Cl", "r²SCAN+rVV10": 3.54, "HSE06-D3(BJ)": 3.68, "rev-vdW-DF2": 3.17, "RPBE": 3.21}, {"member": "H", "note": "Its own record lists a doubt. The program warned of one of its states in rev-vdW-DF2 and RPBE.", "r²SCAN+rVV10": 3.43, "HSE06-D3(BJ)": 3.59, "rev-vdW-DF2": 3.23, "RPBE": 3.18}, {"member": "none", "note": "Its own record lists a doubt. In one of its states a bare dimer is flat, and the methods disagree on what that costs.", "r²SCAN+rVV10": 1.55, "HSE06-D3(BJ)": 1.61, "rev-vdW-DF2": 1.24, "RPBE": 1.29}], "agreement": {"margin": 0.03, "all methods but RPBE": {"on_each_member's_sign": {"agree": 3, "disagree": 0}, "on_each_pair's_order": {"agree": 2, "disagree": 1}}, "all methods": {"on_each_member's_sign": {"agree": 3, "disagree": 0}, "on_each_pair's_order": {"agree": 2, "disagree": 1}}, "HSE06-D3(BJ) against r²SCAN+rVV10": {"on_each_member's_sign": {"agree": 3, "disagree": 0}, "on_each_pair's_order": {"agree": 3, "disagree": 0}, "mean_difference": 0.12, "mean_absolute_difference_as_percent_of_the_mean_size": 4.2, "mean_absolute_difference_in_changes_between_members_as_percent_of_their_mean_size": 5.0}, "rev-vdW-DF2 against r²SCAN+rVV10": {"on_each_member's_sign": {"agree": 3, "disagree": 0}, "on_each_pair's_order": {"agree": 2, "disagree": 1}, "mean_difference": -0.293, "mean_absolute_difference_as_percent_of_the_mean_size": 10.3, "mean_absolute_difference_in_changes_between_members_as_percent_of_their_mean_size": 8.5}, "RPBE against r²SCAN+rVV10": {"on_each_member's_sign": {"agree": 3, "disagree": 0}, "on_each_pair's_order": {"agree": 2, "disagree": 0, "too_close_to_tell": 1}, "mean_difference": -0.28, "mean_absolute_difference_as_percent_of_the_mean_size": 9.9, "mean_absolute_difference_in_changes_between_members_as_percent_of_their_mean_size": 4.0}}}, {"quantity": "the largest rise on the whole way from the reactants to the products, any desorption included, in eV", "methods_and_checks": [{"for": ["Cl", "none"], "about": "Plane-wave PAW DFT on slabs in the DFT code, with no zero-point terms. A learned potential proposed the structures, r²SCAN+rVV10 converged them, and any other method is a single point on those. This sort of step hasn't been checked against measurements. Where 17 of our saddles' energies from the gas were set against experiments, mostly for small molecules on silicon and metals, r²SCAN+rVV10 was off by 0.38 eV on average (70% of their mean size), and too low in 16. On the same structures the error was 0.30 eV (55%) in rev-vdW-DF2, 0.28 eV (51%) in RPBE. RPBE has no dispersion term, so can put a state that dispersion binds, as it does a large adsorbed molecule, far too high. The methods' agreement is therefore also counted without it."}, {"for": ["H"], "about": "Plane-wave PAW DFT on slabs in the DFT code, with no zero-point terms. A learned potential proposed the structures, r²SCAN+rVV10 converged them, and any other method is a single point on those. This sort of step hasn't been checked against measurements. Where 17 of our saddles' energies from the gas were set against experiments, mostly for small molecules on silicon and metals, r²SCAN+rVV10 was off by 0.38 eV on average (70% of their mean size), and too low in 16. On the same structures the error was 0.30 eV (55%) in rev-vdW-DF2, 0.28 eV (51%) in RPBE. RPBE has no dispersion term, so can put a state that dispersion binds, as it does a large adsorbed molecule, far too high. The methods' agreement is therefore also counted without it. A value “on a cluster” is a hybrid's on the slab, corrected to the named method on a cluster that is cut from it, and so isn't independent of that hybrid's."}], "members": [{"member": "Cl", "r²SCAN+rVV10": 3.54, "HSE06-D3(BJ)": 3.68, "rev-vdW-DF2": 3.17, "RPBE": 3.21}, {"member": "H", "note": "Its own record lists a doubt. The program warned of one of its states in rev-vdW-DF2 and RPBE.", "r²SCAN+rVV10": 3.43, "HSE06-D3(BJ)": 3.59, "rev-vdW-DF2": 3.23, "RPBE": 3.18}, {"member": "none", "note": "Its own record lists a doubt. In one of its states a bare dimer is flat, and the methods disagree on what that costs.", "r²SCAN+rVV10": 1.55, "HSE06-D3(BJ)": 1.61, "rev-vdW-DF2": 1.24, "RPBE": 1.29}], "agreement": {"margin": 0.03, "all methods but RPBE": {"on_each_member's_sign": {"agree": 3, "disagree": 0}, "on_each_pair's_order": {"agree": 2, "disagree": 1}}, "all methods": {"on_each_member's_sign": {"agree": 3, "disagree": 0}, "on_each_pair's_order": {"agree": 2, "disagree": 1}}, "HSE06-D3(BJ) against r²SCAN+rVV10": {"on_each_member's_sign": {"agree": 3, "disagree": 0}, "on_each_pair's_order": {"agree": 3, "disagree": 0}, "mean_difference": 0.12, "mean_absolute_difference_as_percent_of_the_mean_size": 4.2, "mean_absolute_difference_in_changes_between_members_as_percent_of_their_mean_size": 5.0}, "rev-vdW-DF2 against r²SCAN+rVV10": {"on_each_member's_sign": {"agree": 3, "disagree": 0}, "on_each_pair's_order": {"agree": 2, "disagree": 1}, "mean_difference": -0.293, "mean_absolute_difference_as_percent_of_the_mean_size": 10.3, "mean_absolute_difference_in_changes_between_members_as_percent_of_their_mean_size": 8.5}, "RPBE against r²SCAN+rVV10": {"on_each_member's_sign": {"agree": 3, "disagree": 0}, "on_each_pair's_order": {"agree": 2, "disagree": 0, "too_close_to_tell": 1}, "mean_difference": -0.28, "mean_absolute_difference_as_percent_of_the_mean_size": 9.9, "mean_absolute_difference_in_changes_between_members_as_percent_of_their_mean_size": 4.0}}}, {"quantity": "the reaction energy, in eV", "methods_and_checks": [{"for": ["Cl", "none"], "about": "Plane-wave PAW DFT on slabs in the DFT code, with no zero-point terms. A learned potential proposed the structures, r²SCAN+rVV10 converged them, and any other method is a single point on those. This sort of step hasn't been checked against measurements. Where 17 of our saddles' energies from the gas were set against experiments, mostly for small molecules on silicon and metals, r²SCAN+rVV10 was off by 0.38 eV on average (70% of their mean size), and too low in 16. On the same structures the error was 0.30 eV (55%) in rev-vdW-DF2, 0.28 eV (51%) in RPBE. RPBE has no dispersion term, so can put a state that dispersion binds, as it does a large adsorbed molecule, far too high. The methods' agreement is therefore also counted without it."}, {"for": ["H"], "about": "Plane-wave PAW DFT on slabs in the DFT code, with no zero-point terms. A learned potential proposed the structures, r²SCAN+rVV10 converged them, and any other method is a single point on those. This sort of step hasn't been checked against measurements. Where 17 of our saddles' energies from the gas were set against experiments, mostly for small molecules on silicon and metals, r²SCAN+rVV10 was off by 0.38 eV on average (70% of their mean size), and too low in 16. On the same structures the error was 0.30 eV (55%) in rev-vdW-DF2, 0.28 eV (51%) in RPBE. RPBE has no dispersion term, so can put a state that dispersion binds, as it does a large adsorbed molecule, far too high. The methods' agreement is therefore also counted without it. A value “on a cluster” is a hybrid's on the slab, corrected to the named method on a cluster that is cut from it, and so isn't independent of that hybrid's."}], "members": [{"member": "Cl", "r²SCAN+rVV10": 0.35, "HSE06-D3(BJ)": 0.33, "rev-vdW-DF2": 0.31, "RPBE": 0.28}, {"member": "H", "note": "Its own record lists a doubt.", "r²SCAN+rVV10": 0.1, "HSE06-D3(BJ)": 0.09, "rev-vdW-DF2": 0.09, "RPBE": 0.08, "ωB97M-V on a cluster": 0.13}, {"member": "none", "note": "Its own record lists a doubt. In one of its states a bare dimer is flat, and the methods disagree on what that costs.", "r²SCAN+rVV10": -0.35, "HSE06-D3(BJ)": -0.34, "rev-vdW-DF2": -0.39, "RPBE": -0.42}], "agreement": {"margin": 0.03, "all methods but RPBE and ωB97M-V on a cluster": {"on_each_member's_sign": {"agree": 3, "disagree": 0}, "on_each_pair's_order": {"agree": 3, "disagree": 0}}, "all methods": {"on_each_member's_sign": {"agree": 3, "disagree": 0}, "on_each_pair's_order": {"agree": 3, "disagree": 0}}, "HSE06-D3(BJ) against r²SCAN+rVV10": {"on_each_member's_sign": {"agree": 3, "disagree": 0}, "on_each_pair's_order": {"agree": 3, "disagree": 0}, "mean_difference": -0.00667, "mean_absolute_difference_as_percent_of_the_mean_size": 5.0, "mean_absolute_difference_in_changes_between_members_as_percent_of_their_mean_size": 4.3}, "rev-vdW-DF2 against r²SCAN+rVV10": {"on_each_member's_sign": {"agree": 3, "disagree": 0}, "on_each_pair's_order": {"agree": 3, "disagree": 0}, "mean_difference": -0.03, "mean_absolute_difference_as_percent_of_the_mean_size": 11.3, "mean_absolute_difference_in_changes_between_members_as_percent_of_their_mean_size": 4.3}, "RPBE against r²SCAN+rVV10": {"on_each_member's_sign": {"agree": 3, "disagree": 0}, "on_each_pair's_order": {"agree": 3, "disagree": 0}, "mean_difference": -0.0533, "mean_absolute_difference_as_percent_of_the_mean_size": 20.0, "mean_absolute_difference_in_changes_between_members_as_percent_of_their_mean_size": 7.1}}}]}